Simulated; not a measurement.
{"formula": "Ge", "space_group": "P6_3/mmc", "property": "orbital make-up of the electronic states", "method": {"name": "r²SCAN, with Löwdin's projections of the states", "program": "our DFT code", "known_error": "In our tests on 61 crystals, our DFT code and VASP agreed within 0.05 eV on a centre and 1 point on a share nine times in ten, but another choice of orbitals often changes a share by 10 to 60% of itself, and typically moves a centre by 0.1 eV, or by 0.3 for an early metal's d and 0.7 for a metal's p."}, "notes": ["Our DFT code projects the states on free atoms' orbitals, made orthogonal by Löwdin's method, and our own script averages over energy, so counts and shares are approximate.", "A shell's centre is the mean energy of the middle 80% of its filled states, over all its element's atoms, and its marks are the means around their 10% and 90% points. Its count includes its share of the bonds, so a formally empty shell has one too.", "Energies are from the valence-band top, and states are counted down to −17 eV. A shell may have gaps between its marks, so its centre is a mean and needn't be a level. Weight in a distant band can pull a mark far out, and the centre too.", "The shares of the highest filled and the lowest empty state are means over any states that are degenerate with them. Those within 0.3 eV can differ, since a flatter band nearby can outweigh that state.", "The rest of the states lies in shells that aren't named, such as most elements' outer s, or in no orbital, as between the atoms."], "caution": "The crystal's structure or ground state is in some doubt; see the notes after the results.", "structure": {"cell": {"a": 3.996, "c": 6.603}, "sites": [["Ge", "4f", "1/3", "2/3", 0.063]], "relaxed_in": "r²SCAN", "starting_structure": "a calculated one from the Materials Project"}, "values": {"filled_shells": {"Ge 4s": {"electrons_per_atom": 1.3, "centre_eV": -9.53, "lower_mark_eV": -12.3, "upper_mark_eV": -5.4}, "Ge 4p": {"electrons_per_atom": 2.7, "centre_eV": -3.99, "lower_mark_eV": -9.5, "upper_mark_eV": -1.7}}, "shares_within_0.3_eV_of_the_valence_band_top_percent": {"Ge 4p": 99, "the rest": 1}, "shares_within_0.3_eV_of_the_conduction_band_bottom_percent": {"Ge 4s": 58, "Ge 4p": 39, "the rest": 3}, "shares_of_the_highest_filled_state_percent": {"Ge 4p": 99, "the rest": 1}, "shares_of_the_lowest_empty_state_percent": {"Ge 4s": 63, "Ge 4p": 34, "the rest": 3}}, "ground_state": {"method": "r²SCAN", "program": "our DFT code", "energy_above_hull_meV_per_atom": 16, "magnetic_order": "none"}, "notes_on_the_results": {"notes": ["The remaining notes are on the crystal's structure and ground state.", "Another structure of this formula, a measured one (COD 9011999) in space group Fd-3m, lies 15 meV per atom below the crystal.", "In r²SCAN, a gap as narrow as this crystal's is often half the real one, or less."]}, "run_times": {"this_property": ["Our DFT code, r²SCAN single point with density of states (4 atoms, 600 k-points, 2,304-point k-mesh for the density of states): 10 s on 4 vCPUs (AMD EPYC)."]}}